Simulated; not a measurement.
{"formula": "Bi3SbTe6", "space_group": "R-3m", "property": "point defect", "of": {"defect": "O on Te's site", "site": ["Te", "6c", 0, 0, 0.2126]}, "method": {"name": "HSE06 supercell at one k-point, with the atoms relaxed from where r²SCAN+rVV10 left them after a search in PBEsol, and corrected for its size, with r²SCAN+rVV10's changes of energy in a larger supercell of 120 atoms", "program": "VASP 6.6.1, with our DFT code for the band gap and the permittivities, our DFT code for the step to the valence-band top and the gap's change on relaxing, and pydefect 0.10.1 for the correction", "known_error": "This sort of defect wasn't checked systematically, but donors' levels deeper than 0.1 eV were 0.3 eV from measured ones on average, and anion vacancies' 0.5 eV; those tests had no larger supercell and no relaxation in the hybrid. Any check of this hybrid's levels against measurement, here or in the notes, used r²SCAN's step from the supercell's highest filled level to the valence-band top. None was repeated with the hybrid's own step, which is used here. That step is calculated in our DFT code, and is taken to be the same in VASP."}, "notes": ["An electron that might trap itself beside it wasn't sought. Only the nearest neighbours are listed, so longer bonds may be left out. An element's sites are numbered in the order in which the structure lists them.", "The remaining notes are on the crystal's structure and ground state.", "The ground state's band edges weren't searched for again with spin–orbit coupling, so its gap with that may be too wide. The ground state's two gaps alone don't show whether spin–orbit coupling has inverted the bands.", "Without spin–orbit coupling, the gap in r²SCAN+rVV10 of a compound of Pb, Bi or Po can be far wider than the real one, as it is in PbTe and Bi₂Te₃.", "With spin–orbit coupling a gap in r²SCAN+rVV10 is usually too narrow, unless the bands are inverted, so it needn't be nearer the real one than the gap without."], "structure": {"cell": {"a": 8.737, "c": 31.327}, "sites": [["Bi", "18h", 0.1659, 0.8341, 0.7316], ["Sb", "6c", 0, 0, 0.3972], ["Te", "3a", 0, 0, 0], ["Te", "6c", 0, 0, 0.2126], ["Te", "9e", 0.5, 0, 0], ["Te", "18h", 0.162, 0.838, 0.5481]], "relaxed_in": "r²SCAN+rVV10", "starting_structure": "an ordered model of a disordered alloy, made by putting other elements into a structure from the Materials Project or the Crystallography Open Database and relaxing it with the learned potential PET-OMat"}, "values": {"host_band_gap_eV": 0.74, "stable_charges": [0], "transition_levels": []}, "ground_state": {"method": "r²SCAN+rVV10", "program": "our DFT code", "energy_above_hull_meV_per_atom": 0, "magnetic_order": "none"}, "notes_on_the_results": {"notes": ["Charges from +2 to −2 were calculated, in a supercell of 60 atoms whose images lie 11.6 Å apart. There, at one mean-value k-point, away from Γ, VASP relaxed 65 defect structures with PBEsol, and then, with r²SCAN+rVV10, the best at each charge that the defect held. A relaxation stops, often at its first step in the second functional, once it is predicted to gain under 4 meV more in the first or 8 meV in the second, and that gain is counted. One that runs out of steps may have up to 50 meV left. The size correction (after Kumagai and Oba) uses a static permittivity of 25 to 124 by axis. Each of three sites of Te had its own search through the charges. The numbers here are for the site Te2, on which the defect costs least in r²SCAN+rVV10, to within 0.1 eV, in mid-gap. Of the four sites that Te has, only three were calculated.", "VASP then relaxed the perfect cell and five of the defect's structures in HSE06, on the same lattice but without dispersion forces. The perfect cell's atoms moved by up to 0.05 Å, which gained 0.08 eV, and the defect's structures were given the same moves beforehand. The valence-band top is the perfect cell's highest level, moved by HSE06's own step from its k-point to the true top. The gap of 0.74 eV is HSE06's by our DFT code on r²SCAN's structure, plus the 0.03 eV by which relaxing widened it in the crystal's own cell. These values leave out spin–orbit coupling, which narrows the ground state's gap by 0.41 eV. The step from the perfect cell's highest filled level to the valence-band top is 0.36 eV, by two HSE06 runs in our DFT code: the relaxed perfect supercell at its one k-point, and the crystal's own cell on a k-mesh, with its atoms given that part of the supercell's moves which keeps the crystal's symmetry. Having only one k-point shifts that level, usually downwards through the exact exchange, and counting the step from it cancels that error.", "With r²SCAN+rVV10, VASP also relaxed the states that are stable or nearly so in a larger supercell, of 120 atoms whose images lie 16.9 Å apart, and corrected them likewise. That changed their energies by −0.07 eV at 0 and −0.04 eV at −1. HSE06 wasn't run in that cell, and its energies at those charges are given the same changes.", "The defect is neutral at every Fermi level, with no level found in the gap. No positive state was found to be stable in the gap (though the crossing (+2/0) lies only 0.35 eV inside the valence band). No negative state was found to be stable in the gap (though the crossing (0/−1) lies only 0.20 eV inside the conduction band).", "Counting from the valence-band top, the study from r²SCAN+rVV10's energies, in HSE06's gap of 0.71 eV on r²SCAN's structure, has no level in the gap.", "At a charge of 0, it has 3 Bi at 2.31 Å, where Te had 3 Bi at 3.04 Å, and lies 1.2 Å off the site.", "At a charge of +2 it can rearrange, but the best such structure that was found misses being stable by 0.70 eV where it comes nearest: it has 1 Te at 1.93 Å and 1 Bi at 2.15 Å, where Te had 3 Bi at 3.04 Å, and lies 2.9 Å off the site.", "The defect's own relaxation in HSE06 gained 0.05 eV at +2, 0.06 eV at +1, 0.01 eV at 0, 0.01 eV at −1 and 0.01 eV at −2.", "The levels on the other sites are only for information, and are from r²SCAN+rVV10's energies in the first supercell, counted from HSE06's valence-band top. On Te3 it costs 0.06 eV more in mid-gap, and has (0/−2) unsettled at 0.55 eV. On Te1 it costs 0.21 eV more in mid-gap, and has (0/−2) unsettled at 0.55 eV. So a lower state on another site may have been missed."]}, "run_times": {"this_property": ["Our DFT code, r²SCAN single point (20 atoms, 16 k-points): 9 s on 4 vCPUs (AMD EPYC).", "Our DFT code, r²SCAN single point (20 atoms, 108 k-points): 12 s on 16 vCPUs (AMD EPYC).", "Our DFT code, r²SCAN single point with band energies, 2 runs (20 atoms, 36 k-points): 12 s (bands at 14 k-points) and 15 s (bands at 39 k-points) on 16 vCPUs (AMD EPYC).", "Our DFT code, r²SCAN single point with band energies (20 atoms, 36 k-points, bands at 4 k-points): 22 s on 4 vCPUs (AMD EPYC).", "Our DFT code, HSE06 single point with band energies (20 atoms, 25 k-points, bands at 5 k-points): 4.0 min on 32 vCPUs (AMD EPYC).", "Our DFT code, r²SCAN DFPT Γ-point phonons, permittivity and Born charges with their ground state (20 atoms, 108 k-points, 108-point k-mesh for the density and further k-points of its own for the field's response): 15 min on 16 vCPUs (Intel Xeon).", "pydefect, finite-size charge corrections, 75 runs: 2 to 4 s each on 4 vCPUs, summing to 2.9 min.", "Our DFT code, HSE06 single point of the perfect supercell for the step to the valence-band top (60 atoms, 1 k-point): 62 s on 16 vCPUs (Intel Xeon).", "Our DFT code, HSE06 single point with band edges, on the relaxed atoms, for the step to the valence-band top (20 atoms, 48 k-points): 1.8 min on 16 vCPUs (Intel Xeon).", "Our DFT code, HSE06 single point with band edges for the step to the valence-band top (20 atoms, 48 k-points): 1.8 min on 16 vCPUs (Intel Xeon).", "Its runs, timed or not, include those on the perfect crystal, and the semilocal search for the defect's structures."]}}